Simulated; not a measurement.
{"formula": "RbTl2MoCl8", "space_group": "P2/m", "property": "relaxed structure and formation energy", "method": {"name": "r²SCAN+U+rVV10 (U = 2.7 eV on Mo)", "program": "our DFT code", "known_error": "On oxides and halides with a U in our tests, it missed measured formation enthalpies by 0.03 eV per atom and volumes by 2% on average. Its competing phases and elements may have used any of our builds. Put on one zero, their energies agreed within 0.13 meV per atom in nine of ten, but about one magnetic run in fifty ended in another state."}, "notes": ["A learned potential took the relaxation's first steps, and DFT finished it. No distortion of lower symmetry was looked for, except any that an order of spins or orbitals brings, so the crystal may be unstable against one.", "The values with spin–orbit coupling rest on a further run, with no atom moved and the spins started along c. All the others leave it out. In our tests on six compounds, our DFT code and VASP differed by 0.01 eV per atom on average in the coupling's effect on the formation energy.", "The hull is built from a list of measured and predicted phases of these elements, in the same method. Most of those were relaxed by a learned potential and then loosely by DFT, which in a few left the potential's cell as it was.", "The energies of the metals with a U, and of O₂, F₂ and Cl₂, each have a shift that is fitted to measured formation enthalpies.", "A label such as Cl1 counts that element's sites, in the structure's order.", "The formation energy is relative to bcc Rb, hcp Tl, Mo's fitted energy and Cl₂'s fitted energy.", "Our list of phases has no other structure of this formula, so none was compared.", "Its gap is called direct or indirect in the zone of the magnetic cell, which is twice as large as the crystal's primitive cell and folds its bands.", "r²SCAN+U+rVV10 can choose the wrong magnetic order, or give one to a crystal that really has none."], "caution": "Some of these results are doubtful; see the notes after them.", "structure": {"cell": {"a": 5.891, "b": 8.941, "c": 6.958, "beta": 113.23}, "sites": [["Rb", "1a", 0, 0, 0], ["Tl", "2k", 0, 0.2491, 0.5], ["Mo", "1b", 0, 0.5, 0], ["Cl", "2m", 0.2972, 0, 0.6894], ["Cl", "2n", 0.2405, 0.5, 0.7866], ["Cl", "4o", 0.2585, 0.3065, 0.2325]], "relaxed_in": "r²SCAN+U+rVV10 (U = 2.7 eV on Mo)", "before_relaxation": {"source": "a calculated one from the Alexandria database", "space_group": "P2/m", "cell": {"a": 6.151, "b": 9.277, "c": 7.71, "beta": 113}, "sites": [["Rb", "1a", 0, 0, 0], ["Tl", "2k", 0, 0.2384, 0.5], ["Mo", "1b", 0, 0.5, 0], ["Cl", "2m", 0.2846, 0, 0.7149], ["Cl", "2n", 0.2311, 0.5, 0.8223], ["Cl", "4o", 0.2424, 0.3191, 0.2034]]}}, "values": {"formation_energy_eV_per_atom": -1.238, "energy_above_hull_meV_per_atom": 97, "band_gap_eV": 0.29, "gap_is_direct": false, "least_direct_gap_eV": 0.37, "density_g_per_cm3": 4.31, "volume_Å3_per_atom": 28.07, "magnetic_order": "antiferromagnetic", "kind_of_order_is_decided_in_this_method": true, "net_moment_μB_per_formula_unit": 0.0, "formation_energy_with_spin_orbit_eV_per_atom": -1.214, "band_gap_with_spin_orbit_eV": 0.29, "dimensions_of_bonding": 3, "is_polar": false, "nearest_neighbours_Å": {"Mo–Cl": 2.42, "Tl–Cl": 2.82, "Rb–Cl": 3.24}, "neighbours": {"Rb": "8 Cl (4 at 3.24, 2 at 3.27 and 2 at 3.84 Å) [2 more Cl at 4.41 Å]", "Tl": "6 Cl (2 at 2.82, 2 at 2.88 and 2 at 2.96 Å)", "Mo": "6 Cl (2 at 2.42 and 4 at 2.45 Å) [MoCl₆ octahedron]", "Cl1": "2 Tl at 2.82 Å (104° apart) and 2 Rb at 3.27 and 3.84 Å", "Cl2": "1 Mo at 2.42 Å and 2 Tl at 2.96 Å", "Cl3": "1 Mo at 2.45 Å, 1 Tl at 2.88 Å (Mo–Cl–Tl 102°) and 1 Rb at 3.24 Å"}, "lowest_mixture_of_other_formulas": [{"formula": "Tl2MoCl6", "space_group": "I4/mmm", "share_of_atoms": 0.542, "formation_energy_eV_per_atom": -1.194, "structure_is_from": "OQMD"}, {"formula": "Rb3Tl2Cl9", "space_group": "R-3c", "share_of_atoms": 0.259, "formation_energy_eV_per_atom": -1.518, "structure_is_by_analogy": true}, {"formula": "Rb2MoCl6", "space_group": "Fm-3m", "share_of_atoms": 0.125, "formation_energy_eV_per_atom": -1.708, "structure_is_by_analogy": true}, {"formula": "TlMoCl6", "space_group": "R3", "share_of_atoms": 0.074, "formation_energy_eV_per_atom": -1.094, "structure_is_from": "our own calculations"}], "energy_above_that_mixture_meV_per_atom": 97}, "notes_on_the_results": {"notes": ["Through its 6 Cl, Tl shares edges with 2 Tl and 2 Mo. Through its 6 Cl, Mo shares edges with 4 Tl. That count leaves out Rb.", "The strongest bonds, judged by their lengths, form a three-dimensional network, which would be layers without the Rb–Cl bonds of 3.84 Å or more.", "Occupations of the d shells' natural orbitals, out of 1 for each spin, with U = 2.7 eV on Mo: Mo, majority 0.99, 0.91 × 2, 0.38, 0.37 and minority 0.31 × 2, 0.13, 0.12, 0.11.", "The electrons with a U may settle in several states, and this is the lowest that a search found in this cell.", "Spin–orbit coupling changes the gap by at most a third, and on average narrows the direct gaps by under a third of the least one, so the bands are taken not to be inverted by it.", "The gap in r²SCAN+U+rVV10 may be too narrow, but a U on Mo or W can also open a gap in a crystal that is really a metal."]}, "run_times": {"relaxation_and_ground_state": ["The learned potential PET-MAD, first guess at the structure, which DFT may not use (12 atoms): 18 s on 4 vCPUs (Intel Xeon).", "Our DFT code, r²SCAN+U+rVV10 single point, 5 runs (12 atoms): from 18 s (60 k-points, light settings) to 29 s (24 k-points, spin-polarised) on 4 vCPUs (Intel Xeon), summing to 1.9 min.", "Our DFT code, r²SCAN+U+rVV10 single point, 24 runs (spin-polarised, light settings): from 7 s (12 atoms, 72 k-points) to 31 s (24 atoms, 24 k-points) on 16 vCPUs (Intel Xeon), summing to 5.1 min.", "Our DFT code, r²SCAN+U+rVV10 search for the lowest filling of the orbitals, 2 runs (spin-polarised, light settings): 48 s (24 atoms, 9 k-points) and 6.7 min (12 atoms, 8 k-points) on 4 vCPUs (Intel Xeon).", "Our DFT code, r²SCAN+U+rVV10 relaxation, 5 runs (spin-polarised): from 21 s (12 atoms, 126 k-points, 4 steps) to 3.1 min (12 atoms, 120 k-points, 12 steps) on 16 vCPUs (Intel Xeon), summing to 5.3 min.", "Our DFT code, r²SCAN+U+rVV10 single point with band energies, 3 runs (24 atoms, spin-polarised): from 28 s (24 k-points, bands at 13 k-points) to 98 s (72 k-points, bands at 95 k-points) on 16 vCPUs (Intel Xeon), summing to 3.0 min.", "Our DFT code, r²SCAN+U+rVV10+SOC single point with band energies, 2 runs (24 atoms, 24 k-points): 63 s (with a search for the band edges over many further k-points) and 70 s (bands at 13 k-points) on 16 vCPUs (Intel Xeon).", "Together these used 4.8 vCPU-hours."]}}